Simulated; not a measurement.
{"formula": "NdTaO4", "space_group": "C2/c", "property": "relaxed structure and formation energy", "method": {"name": "r²SCAN", "program": "our DFT code", "known_error": "On compounds of trivalent lanthanides with 4f in the core in our tests, it missed measured volumes by 1.5% and five formation enthalpies by 0.1 eV per atom on average. Its competing phases and elements may have used one too. Put on one zero, their energies agreed within 0.13 meV per atom in nine of ten, but about one magnetic run in fifty ended in another state."}, "notes": ["A learned potential took the relaxation's first steps, and DFT finished it. No distortion of lower symmetry was looked for, except any that an order of spins or orbitals brings, so the crystal may be unstable against one.", "The values with spin–orbit coupling rest on a further run, with no atom moved. All the others leave it out. In our tests on six compounds, our DFT code and VASP differed by 0.01 eV per atom on average in the coupling's effect on the formation energy.", "The hull is built from a list of measured and predicted phases of these elements, in the same method. Most of those were relaxed by a learned potential and then loosely by DFT, which in a few left the potential's cell as it was.", "A label such as O1 counts that element's sites, in the structure's order.", "The formation energy is relative to double hcp Nd, bcc Ta and O₂ molecules.", "Nd is calculated as trivalent, with its 4f electrons held in the core, so their moment and levels are left out. Its PAW file is pslibrary's, regenerated with an added f projector that was set by agreement with VASP.", "Holding 4f in the core leaves false steps in formation energy from one lanthanide to the next. In our tests against measurement, and relative to La₂O₃, the sesquioxides in plain r²SCAN are bound too weakly by 0.4 eV for each Pr, 0.25 for Nd and 0.1 for Sm, and too strongly by up to 0.1 for Tb to Er and 0.2 for Tm. Gd's and Lu's, with 4f in the valence, are 0.15 and 0.2 too weak on that scale. The steps are smaller in alloys. The energy above the hull mostly cancels these steps. A frozen 4f shell overstates the lanthanides' contraction. In our r²SCAN tests against measured cells, insulators' volumes were typically 2% too large with Pr or Nd and 1 to 2% too small with Dy to Tm, against 0.5% too large with Y, La or Lu.", "The gap in r²SCAN is usually too narrow, but the 4f levels that are left out, above all Pr's and Tb's, can really lie inside a wide gap, and make the real one narrower still.", "Its values with spin–orbit coupling are our DFT code's without it, plus the changes that VASP finds in r²SCAN, since our DFT code can't add it with our PAW files that hold 4f electrons in the core."], "values": {"formation_energy_eV_per_atom": -3.495, "energy_above_hull_meV_per_atom": 0, "band_gap_eV": 4.62, "gap_is_direct": false, "least_direct_gap_eV": 4.79, "density_g_per_cm3": 8.11, "volume_Å3_per_atom": 13.28, "magnetic_order_without_4f_moments": "none", "formation_energy_with_spin_orbit_eV_per_atom": -3.479, "band_gap_with_spin_orbit_eV": 4.58, "least_direct_gap_with_spin_orbit_eV": 4.76, "dimensions_of_bonding": 3, "is_polar": false, "nearest_neighbours_Å": {"Ta–O": 1.86, "Nd–O": 2.39}, "neighbours": {"Nd": "8 O at 2.39 to 2.54 Å", "Ta": "6 O (2 at 1.86, 2 at 1.94 and 2 at 2.39 Å)", "O1": "1 Ta at 1.86 Å and 2 Nd at 2.39 and 2.46 Å", "O2": "2 Ta at 1.94 and 2.39 Å and 2 Nd at 2.44 and 2.54 Å"}, "shortest_distances_of_other_pairs_Å": {"Ta–Ta": 3.41, "Nd–Ta": 3.61, "Nd–Nd": 3.84}, "lowest_mixture_of_other_formulas": [{"formula": "NdTa3O9", "space_group": "P2_1/m", "share_of_atoms": 0.542, "formation_energy_eV_per_atom": -3.298, "structure_is_from": "the Materials Project"}, {"formula": "Nd3TaO7", "space_group": "Pnma", "share_of_atoms": 0.458, "formation_energy_eV_per_atom": -3.588}], "energy_above_that_mixture_meV_per_atom": -63}, "measured": ["Measured at an unlisted temperature: a = 7.124 Å, b = 11.214 Å, c = 5.104 Å and β = 129.75° (Saura-Múzquiz et al., Dalton Transactions, 2021; COD 7707932). The relaxed volume is 1.7% larger. In the measured cell, the relaxed fractional coordinates put every atom within 0.03 Å of its measured place.", "The measured effective moment of the f ion is 3.63 μB, fitted from 50 to 300 K, from a Curie–Weiss fit, on a polycrystal (Kelly et al., arXiv:2203.01658, 2022).", "The measured heat capacity is 20.23 J/(K·mol of atoms), at 298 K, by adiabatic calorimetry (Guskov et al., 2019).", "The measured static permittivity is 18.7, at room temperature, by infrared reflectivity, on a polycrystal (Dias et al., Journal of Alloys and Compounds, 2017).", "The measured electronic permittivity is 4.57, at room temperature, by infrared reflectivity, on a polycrystal (Dias et al., Journal of Alloys and Compounds, 2017).", "Measured: volume 13.12 Å³/atom (diffraction).", "Measured: volume 13.06 Å³/atom (diffraction)."], "structure": {"cell": {"a": 7.175, "b": 11.302, "c": 5.135, "beta": 130.03}, "sites": [["Nd", "4e", 0, 0.1316, 0.25], ["Ta", "4e", 0, 0.5995, 0.25], ["O", "8f", 0.15, 0.294, 0.6602], ["O", "8f", 0.2356, 0.4684, 0.1993]], "relaxed_in": "r²SCAN", "before_relaxation": {"source": "a measured one from the Crystallography Open Database", "space_group": "C2/c", "cell": {"a": 7.124, "b": 11.214, "c": 5.104, "beta": 129.75}, "sites": [["Nd", "4e", 0, 0.1326, 0.25], ["Ta", "4e", 0, 0.5994, 0.25], ["O", "8f", 0.1519, 0.2936, 0.6632], ["O", "8f", 0.2353, 0.468, 0.2033]]}}, "notes_on_the_results": {"notes": ["Through its 8 O, Nd shares edges with 4 Nd and 4 Ta, and corners with 4 Ta. Through its 6 O, Ta shares edges with 4 Nd and 2 Ta, and corners with 4 Nd.", "Another structure of this formula, one from the Materials Project in space group P2/c, lies 3 meV per atom below the crystal, which counts as a tie, and has nearly the same volume.", "The relaxed crystal is itself among the listed phases, one from the Materials Project, and the Materials Project or the COD lists a sample in its space group.", "No moments survive from a start with parallel spins.", "The band gap is indirect, from Γ to the zone-boundary point k = (0, 1, 0). The least direct gap lies at a point near k = (0, 0.85, 0). Here k is in the reciprocal axes of the conventional cell.", "In VASP's r²SCAN, the gap with spin–orbit coupling is 4.58 eV, against 4.61 eV without it."]}, "run_times": {"relaxation_and_ground_state": ["Our DFT code, r²SCAN single point, 2 runs (12 atoms): 7 s (60 k-points, spin-polarised) and 19 s (256 k-points) on 4 vCPUs (AMD EPYC).", "Our DFT code, r²SCAN relaxation (12 atoms, 60 k-points, 7 steps): 9 s on 4 vCPUs (AMD EPYC).", "Our DFT code, r²SCAN single point with band energies (12 atoms, 60 k-points, bands at 110 k-points): 6 s on 16 vCPUs (AMD EPYC).", "Our DFT code, r²SCAN single point with band energies, 2 runs (12 atoms, 60 k-points, bands at 10 k-points): 7 s each on 4 vCPUs (AMD EPYC)."]}}